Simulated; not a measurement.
{"formula": "ZnWO4", "space_group": "P2/c", "property": "band gap's change with temperature", "method": {"name": "the non-adiabatic theory of Allen, Heine and Cardona, with r²SCAN's electrons and harmonic phonons from displaced atoms in a supercell", "program": "VASP 6.6.1, with our DFT code for the Born charges, the electronic permittivity and the expansion's effect on the gap; UPET 0.3.1 for the learned potentials; phonopy 4.13.0 to test the phonons; and our own scripts for the force constants, the longest polar waves, Fröhlich's estimate and the expansion", "known_error": "In our tests on tetrahedral group IV, III–V and II–VI semiconductors, 12 slopes near 300 K were typically 12% off measurement, mostly too gentle, and 15 zero-point shifts 40% off (most against the values in Miglio et al., arXiv:2011.12765), mostly too large in size, but other crystals may err far more: in LiH the method missed nearly all of the gap's measured fall from 0 to 300 K."}, "notes": ["Each shift, and each change of the cell, is from the static crystal, whose atoms are at rest. A band edge's shift is positive upward in energy. The edges' wave vectors are the ground state's, and a real or warm crystal may order its valleys otherwise. Excitons, spin–orbit coupling and the phonons' anharmonicity are left out.", "The thermal expansion is by the quasi-harmonic approximation to first order, in the learned potential PET-OMAD, on a structure that the potential relaxed and DFT didn't. Its strains are put on the cell that is given, and DFT gives their effect on the gap.", "Such potentials' expansions are typically 10 to 20% off measurement, and sometimes far more, and they often err on which axis expands more.", "The phonons were calculated in one supercell, of 48 atoms and with one wave vector for its electrons, and interpolated to a mesh of 16×16×16, with a correction for longer polar waves.", "A broadening of the levels by 20 meV leaves the polar phonons' part of the slope unsure by about 20%, and usually too steep.", "With W, spin–orbit coupling can change an edge and its shift.", "Fröhlich's binding, αħω, is what the field of the polar phonons alone would give a carrier at its band edge, and is only for comparison. Its mass is the square of the mean of √m over directions and over the edge's bands, a polar phonon's energy from the edge.", "A band edge's k is in the reciprocal vectors of the cell that is given.", "The remaining notes are on the crystal's structure and ground state.", "In a wide-gap oxide of Ti, V, Nb, Ta, Mo or W, the gap in r²SCAN is typically 0 to 15% below the measured edge of absorption, by our tests."], "caution": "Some of these results are doubtful; see the notes after them.", "structure": {"cell": {"a": 4.675, "b": 5.725, "c": 4.912, "beta": 90.57}, "sites": [["Zn", "2e", 0, 0.1797, 0.25], ["W", "2f", 0.5, 0.683, 0.25], ["O", "4g", 0.2438, 0.124, 0.5969], ["O", "4g", 0.2832, 0.394, 0.0635]], "relaxed_in": "r²SCAN", "starting_structure": "a measured one from the Crystallography Open Database"}, "values": {"slope_at_300_K_meV_per_K": null, "zero_point_shift_meV": null, "shift_at_300_K_meV": null, "change_from_0_to_300_K_meV": null, "band_gap_at_300_K_in_r²SCAN_eV": null, "by_vibrations_at_a_fixed_lattice": {"slope_at_300_K_meV_per_K": -0.47, "zero_point_shift_meV": -408, "shift_at_300_K_meV": -487}, "valence_edge_at_a_fixed_lattice": {"at": "a point near k = (0.01, 0.17, 0.28)", "slope_at_300_K_meV_per_K": 0.32, "zero_point_shift_meV": 236, "shift_at_300_K_meV": 292}, "conduction_edge_at_a_fixed_lattice": {"at": "the zone-boundary point k = (0, 0.5, 0)", "slope_at_300_K_meV_per_K": -0.14, "zero_point_shift_meV": -172, "shift_at_300_K_meV": -194}, "frohlich_coupling": {"hole": 3.0, "electron": 2.6}, "frohlich_binding_meV": {"hole": 204, "electron": 177}, "frohlich_mass_m_e": {"hole": 2.0, "electron": 1.5}, "mean_electronic_permittivity": 4.9, "mean_static_permittivity": 17.1, "mean_polar_phonon_meV": 67, "mean_phonon_meV": 47, "rms_displacement_along_one_axis_pm": {"O": {"0 K": 5.4, "300 K": 8.3}, "Zn": {"0 K": 4.2, "300 K": 8.5}, "W": {"0 K": 2.8, "300 K": 6.9}}}, "measured": ["Measured: static permittivity 16.6.", "Measured: static permittivity 15 (microwave permittivity)."], "ground_state": {"method": "r²SCAN", "program": "our DFT code", "energy_above_hull_meV_per_atom": 0, "band_gap_eV": 3.29, "band_gap_with_spin_orbit_eV": 3.28, "magnetic_order": "none"}, "notes_on_the_results": {"notes": ["The expansion changes the volume by +0.63% at 0 K and +1.08% at 300 K, by which temperature it has changed a by +0.31%, b by +0.30% and c by +0.48%.", "That would move the gap by +5 meV at 0 K and +5 meV at 300 K, with a slope of −0.003 meV/K.", "A check by a second learned potential gave no usable result.", "With that expansion the gap's shifts at 0 and 300 K would be −403 and −482 meV, with a slope of −0.469 meV/K. Those totals are too unsure to be among the values, and the shifts at a fixed lattice aren't those of a real crystal.", "Halving that mesh moves the shifts at 0 and 300 K by 5 and 11 meV, and the slope by 0.04 meV/K.", "Another valley lies close to the valence edge, and may shift differently.", "In VASP's runs for the vibrations, the gap between the wave vectors of the ground state's edges is 3.23 eV before any shift.", "The remaining notes are on the crystal's structure and ground state.", "Learned potentials relaxed some other structures of this formula and put them higher, and DFT didn't calculate them, so one may still be lower."]}, "run_times": {"this_property": ["Our DFT code, r²SCAN single point, 5 runs (12 atoms): from 5 s (72 k-points) to 18 s (300 k-points) on 4 vCPUs (Intel Xeon), summing to 67 s.", "Our DFT code, r²SCAN DFPT permittivity and Born charges with their ground state (12 atoms, 72 k-points, 288-point k-mesh for the field's response in a reduced basis): 2.5 min on 16 vCPUs (Intel Xeon).", "The learned potential PET-OMAD, relaxation, and quasi-harmonic phonons in supercells (12-atom unit cell): 3.0 min on 4 vCPUs (AMD EPYC).", "Our DFT code, r²SCAN single point with band energies, 8 runs (12 atoms, 72 k-points): from 8 s to 22 s (both of those: bands at 35 k-points) on 4 vCPUs, summing to 93 s.", "The learned potential PET-MAD, relaxation, and quasi-harmonic phonons in supercells (12-atom unit cell): 6.5 min on 4 vCPUs (AMD EPYC).", "The learned potential PET-OMat, relaxation, and quasi-harmonic phonons in supercells (12-atom unit cell): 2.0 min on 4 vCPUs (Intel Xeon)."]}}